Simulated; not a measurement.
{"formula": "BaClF", "space_group": "P4/nmm", "property": "the elastic constants, and the bulk, shear and Young's moduli", "method": {"name": "small strains, starting from the crystal as relaxed in BEEF-vdW", "program": "VASP 6.6.1", "run_in": "BEEF-vdW", "as_run": ["VASP strained the relaxed crystal, in BEEF-vdW."], "in_general": "The cell is strained slightly along each independent direction, its atoms are relaxed, and the elastic constants are read from the stresses, in the ground state's own method and magnetic order. The moduli are Hill's means for a dense polycrystal at 0 K. They say how a perfect crystal gives at first, and nothing of when it yields or breaks. Our DFT code, VASP or ABINIT gives the forces and stresses, and our own scripts fit the constants to them. Outside our DFT code they also relax the atoms, and they correct VASP's stress for its cutoff."}, "notes": ["VASP strained the relaxed crystal, in BEEF-vdW."], "structure": {"origin_choice": 2, "cell": {"a": 4.469, "c": 7.422}, "sites": [["Ba", "2c", 0.25, 0.25, 0.2043], ["Cl", "2c", 0.25, 0.25, 0.6463], ["F", "2a", 0.75, 0.25, 0]], "relaxed_in": "BEEF-vdW", "starting_structure": "a measured one from the Crystallography Open Database"}, "values": {"bulk_modulus_in_GPa": 36, "shear_modulus_in_GPa": 18, "Young's_modulus_in_GPa": 45}, "notes_on_the_results": {"notes": ["Elastic constants in GPa (atoms relaxed under strains of about 1%, x along a and y in the plane of a and b): C₁₁ = 62.9, C₁₂ = 19.2, C₁₃ = 27.9, C₃₃ = 52.5, C₄₄ = 17.7, C₆₆ = 19.5.", "A polycrystal, by Hill's mean: bulk modulus 36.5 GPa, shear modulus 17.6 GPa, Young's modulus 45.4 GPa, Poisson's ratio 0.29."]}, "run_times": {"this_calculation": ["The learned potential PET-OMat, finite-difference Hessian to precondition DFT's relaxation, 5 runs (6 atoms): 8 to 14 s each on 4 vCPUs, summing to 46 s.", "VASP, BEEF-vdW relaxation in a fixed cell for the elastic constants, 5 runs (6 atoms, 128 k-points): from 48 s (2 steps) to 2.0 min (3 steps) on 16 vCPUs (AMD EPYC), summing to 6.4 min.", "Together these used 1.7 vCPU-hours."]}}